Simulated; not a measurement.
{"series": "AlN with 3n Ca on cation sites and n anion vacancies, in a cell of 48 formula units, stress-free", "what_changes": "the number n", "about": "These values are gathered from the members' own records, and the series may have further members that aren't given here. A pair of members is compared in the methods that have both. The methods disagree on it if two put it in opposite orders, each by more than any stated margin, and it's otherwise too close to tell if one is within that margin. Signs are counted likewise. A percentage is null where the mean size is within the margin. Agreement between methods doesn't show that they're right.", "quantities": [{"quantity": "the rock salt phase's energy over the wurtzite phase's, in meV per formula unit", "methods_and_checks": ["DFT, from structures that the learned potential PET-MAD proposed. Each semilocal functional has its own relaxations, and any other method is a single point on those of r²SCAN+rVV10. Rock salt's cations are always quasi-random. The nearest checks against measurements follow, for r²SCAN+rVV10. The dopant's share past which rock salt is lower than wurtzite, against where it first appears in films: 33% off on 4 values (mark 25%). This missed our marks. It's 49% against 35 to 40% in AlScN, 37% against 58% in ZnMgO, and 19% against 30% in AlCrN."], "members": [{"member": "n = 0 (Al48N48)", "r²SCAN+rVV10": 300.9, "r²SCAN": 342.2, "PBEsol": 208.7, "LDA": 194.0, "HSE06": 290.4, "RPA@r²SCAN": 313.4}, {"member": "n = 1 (Al45Ca3N47)", "r²SCAN+rVV10": 286.2, "r²SCAN": 326.3, "PBEsol": 194.6, "LDA": 180.1, "HSE06": 282.1}, {"member": "n = 2 (Al42Ca6N46)", "r²SCAN+rVV10": 295.9, "r²SCAN": 332.9, "PBEsol": 208.5, "LDA": 195.1, "HSE06": 296.4}, {"member": "n = 3 (Al39Ca9N45)", "r²SCAN+rVV10": 259.0, "r²SCAN": 288.7, "PBEsol": 192.9, "LDA": 181.0, "HSE06": 265.4}], "agreement": {"margin": 2.0, "all methods": {"on_each_member's_sign": {"agree": 4, "disagree": 0}, "on_each_pair's_order": {"agree": 4, "disagree": 1, "too_close_to_tell": 1}}, "r²SCAN against r²SCAN+rVV10": {"on_each_member's_sign": {"agree": 4, "disagree": 0}, "on_each_pair's_order": {"agree": 6, "disagree": 0}, "mean_difference": 37.0, "mean_absolute_difference_as_percent_of_the_mean_size": 13.0, "mean_absolute_difference_in_changes_between_members_as_percent_of_their_mean_size": 28.0}, "PBEsol against r²SCAN+rVV10": {"on_each_member's_sign": {"agree": 4, "disagree": 0}, "on_each_pair's_order": {"agree": 4, "disagree": 0, "too_close_to_tell": 2}, "mean_difference": -84.3, "mean_absolute_difference_as_percent_of_the_mean_size": 29.5, "mean_absolute_difference_in_changes_between_members_as_percent_of_their_mean_size": 60.9}, "LDA against r²SCAN+rVV10": {"on_each_member's_sign": {"agree": 4, "disagree": 0}, "on_each_pair's_order": {"agree": 4, "disagree": 0, "too_close_to_tell": 2}, "mean_difference": -97.9, "mean_absolute_difference_as_percent_of_the_mean_size": 34.3, "mean_absolute_difference_in_changes_between_members_as_percent_of_their_mean_size": 67.9}, "HSE06 against r²SCAN+rVV10": {"on_each_member's_sign": {"agree": 4, "disagree": 0}, "on_each_pair's_order": {"agree": 5, "disagree": 1}, "mean_difference": -1.92, "mean_absolute_difference_as_percent_of_the_mean_size": 1.9, "mean_absolute_difference_in_changes_between_members_as_percent_of_their_mean_size": 40.8}}}, {"quantity": "the wurtzite phase's gap, in eV", "methods_and_checks": ["DFT, from structures that the learned potential PET-MAD proposed. Each semilocal functional has its own relaxations, and any other method is a single point on those of r²SCAN+rVV10. The gap counts a defect's level. The nearest checks against measurements follow. The HSE06 gap, against AlScN, AlBN, AlYN and ZnMgO films: 12% off on 13 values (mark 10%); the changes are 39% off; 7 of 8 go the right way. This missed our marks."], "members": [{"member": "n = 0 (Al48N48)", "r²SCAN+rVV10": 4.89, "r²SCAN": 4.9, "PBEsol": 4.11, "LDA": 4.42, "HSE06": 5.63, "G₀W₀@r²SCAN": 6.42}, {"member": "n = 1 (Al45Ca3N47)", "r²SCAN+rVV10": 1.95, "r²SCAN": 1.94, "PBEsol": 1.55, "LDA": 1.62, "HSE06": 2.69}, {"member": "n = 2 (Al42Ca6N46)", "r²SCAN+rVV10": 0.9, "r²SCAN": 0.95, "PBEsol": 0.68, "LDA": 0.65, "HSE06": 1.64}, {"member": "n = 3 (Al39Ca9N45)", "r²SCAN+rVV10": 1.0, "r²SCAN": 1.06, "PBEsol": 0.78, "LDA": 0.77, "HSE06": 1.72}], "agreement": {"margin": 0.03, "all methods": {"on_each_member's_sign": {"agree": 4, "disagree": 0}, "on_each_pair's_order": {"agree": 6, "disagree": 0}}, "r²SCAN against r²SCAN+rVV10": {"on_each_member's_sign": {"agree": 4, "disagree": 0}, "on_each_pair's_order": {"agree": 6, "disagree": 0}, "mean_difference": 0.0275, "mean_absolute_difference_as_percent_of_the_mean_size": 1.5, "mean_absolute_difference_in_changes_between_members_as_percent_of_their_mean_size": 1.9}, "PBEsol against r²SCAN+rVV10": {"on_each_member's_sign": {"agree": 4, "disagree": 0}, "on_each_pair's_order": {"agree": 6, "disagree": 0}, "mean_difference": -0.405, "mean_absolute_difference_as_percent_of_the_mean_size": 18.5, "mean_absolute_difference_in_changes_between_members_as_percent_of_their_mean_size": 14.4}, "LDA against r²SCAN+rVV10": {"on_each_member's_sign": {"agree": 4, "disagree": 0}, "on_each_pair's_order": {"agree": 6, "disagree": 0}, "mean_difference": -0.32, "mean_absolute_difference_as_percent_of_the_mean_size": 14.6, "mean_absolute_difference_in_changes_between_members_as_percent_of_their_mean_size": 6.2}, "HSE06 against r²SCAN+rVV10": {"on_each_member's_sign": {"agree": 4, "disagree": 0}, "on_each_pair's_order": {"agree": 6, "disagree": 0}, "mean_difference": 0.735, "mean_absolute_difference_as_percent_of_the_mean_size": 33.6, "mean_absolute_difference_in_changes_between_members_as_percent_of_their_mean_size": 0.5}}}, {"quantity": "the barrier to uniform reversal by the layered hexagonal structure, in meV per formula unit", "methods_and_checks": ["DFT, from structures that the learned potential PET-MAD proposed. Each semilocal functional has its own relaxations, and any other method is a single point on those of r²SCAN+rVV10. A barrier is its top over the starting state, so it leaves out the larger climb from any lower structure on the way. Barriers have no measured values. The nearest checks against measurements follow, for r²SCAN+rVV10. The steepest slope of a uniform reversal's energy against its polarisation, in stress-free cells, against alloy films' coercive fields: 4.0 times as large on 9 values (mark 50%). This missed our marks. In clamped AlScN it's 6 times. Films switch by nuclei and moving walls. That slope's relative changes, against those of coercive fields: the changes are 39% off; 12 of 14 go the right way. This met our marks."], "members": [{"member": "n = 0 (Al48N48)", "r²SCAN+rVV10": 226.2, "r²SCAN": 234.8, "PBEsol": 194.5, "LDA": 194.1, "HSE06": 223.6, "RPA@r²SCAN": 243.0}, {"member": "n = 1 (Al45Ca3N47)", "r²SCAN+rVV10": 188.3, "r²SCAN": 196.3, "PBEsol": 156.8, "LDA": 155.2, "HSE06": 186.5}, {"member": "n = 2 (Al42Ca6N46)", "note": "No value, as the reversed state had 2 of its 24 columns turn back."}, {"member": "n = 3 (Al39Ca9N45)", "note": "No value, as the reversed state had 2 of its 24 columns turn back."}], "agreement": {"margin": 2.0, "all methods": {"on_each_member's_sign": {"agree": 2, "disagree": 0}, "on_each_pair's_order": {"agree": 1, "disagree": 0}}, "r²SCAN against r²SCAN+rVV10": {"on_each_member's_sign": {"agree": 2, "disagree": 0}, "on_each_pair's_order": {"agree": 1, "disagree": 0}, "mean_difference": 8.3, "mean_absolute_difference_as_percent_of_the_mean_size": 4.0, "mean_absolute_difference_in_changes_between_members_as_percent_of_their_mean_size": 1.6}, "PBEsol against r²SCAN+rVV10": {"on_each_member's_sign": {"agree": 2, "disagree": 0}, "on_each_pair's_order": {"agree": 1, "disagree": 0}, "mean_difference": -31.6, "mean_absolute_difference_as_percent_of_the_mean_size": 15.2, "mean_absolute_difference_in_changes_between_members_as_percent_of_their_mean_size": 0.5}, "LDA against r²SCAN+rVV10": {"on_each_member's_sign": {"agree": 2, "disagree": 0}, "on_each_pair's_order": {"agree": 1, "disagree": 0}, "mean_difference": -32.6, "mean_absolute_difference_as_percent_of_the_mean_size": 15.7, "mean_absolute_difference_in_changes_between_members_as_percent_of_their_mean_size": 2.6}, "HSE06 against r²SCAN+rVV10": {"on_each_member's_sign": {"agree": 2, "disagree": 0}, "on_each_pair's_order": {"agree": 1, "disagree": 0}, "mean_difference": -2.2, "mean_absolute_difference_as_percent_of_the_mean_size": 1.1, "mean_absolute_difference_in_changes_between_members_as_percent_of_their_mean_size": 2.1}}}, {"quantity": "the barrier on the lowest free path found, in meV per formula unit", "methods_and_checks": ["DFT, from structures that the learned potential PET-MAD proposed. Each semilocal functional has its own relaxations, and any other method is a single point on those of r²SCAN+rVV10. A barrier is its top over the starting state, so it leaves out the larger climb from any lower structure on the way. On a free path the rows of atoms needn't reverse in step, so its barrier depends on the cell's size. The main method is r²SCAN+rVV10. The other methods have only the saddle that is highest in the main one. Barriers have no measured values. The nearest checks against measurements follow, for r²SCAN+rVV10. The steepest slope of a uniform reversal's energy against its polarisation, in stress-free cells, against alloy films' coercive fields: 4.0 times as large on 9 values (mark 50%). This missed our marks. In clamped AlScN it's 6 times. Films switch by nuclei and moving walls. That slope's relative changes, against those of coercive fields: the changes are 39% off; 12 of 14 go the right way. This met our marks."], "members": [{"member": "n = 0 (Al48N48)", "r²SCAN+rVV10": 95.0, "r²SCAN": 91.4, "PBEsol": 92.5, "LDA": 96.0, "HSE06": 92.0}, {"member": "n = 1 (Al45Ca3N47)", "r²SCAN+rVV10": 74.6, "r²SCAN": 71.7, "PBEsol": 72.7, "LDA": 75.5, "HSE06": 71.9}, {"member": "n = 2 (Al42Ca6N46)", "note": "No value, for a reason that its own record gives."}, {"member": "n = 3 (Al39Ca9N45)", "note": "No value, for a reason that its own record gives."}], "agreement": {"margin": 2.0, "all methods": {"on_each_member's_sign": {"agree": 2, "disagree": 0}, "on_each_pair's_order": {"agree": 1, "disagree": 0}}, "r²SCAN against r²SCAN+rVV10": {"on_each_member's_sign": {"agree": 2, "disagree": 0}, "on_each_pair's_order": {"agree": 1, "disagree": 0}, "mean_difference": -3.25, "mean_absolute_difference_as_percent_of_the_mean_size": 3.8, "mean_absolute_difference_in_changes_between_members_as_percent_of_their_mean_size": 3.4}, "PBEsol against r²SCAN+rVV10": {"on_each_member's_sign": {"agree": 2, "disagree": 0}, "on_each_pair's_order": {"agree": 1, "disagree": 0}, "mean_difference": -2.2, "mean_absolute_difference_as_percent_of_the_mean_size": 2.6, "mean_absolute_difference_in_changes_between_members_as_percent_of_their_mean_size": 2.9}, "LDA against r²SCAN+rVV10": {"on_each_member's_sign": {"agree": 2, "disagree": 0}, "on_each_pair's_order": {"agree": 1, "disagree": 0}, "mean_difference": 0.95, "mean_absolute_difference_as_percent_of_the_mean_size": 1.1, "mean_absolute_difference_in_changes_between_members_as_percent_of_their_mean_size": 0.5}, "HSE06 against r²SCAN+rVV10": {"on_each_member's_sign": {"agree": 2, "disagree": 0}, "on_each_pair's_order": {"agree": 1, "disagree": 0}, "mean_difference": -2.85, "mean_absolute_difference_as_percent_of_the_mean_size": 3.4, "mean_absolute_difference_in_changes_between_members_as_percent_of_their_mean_size": 1.5}}}, {"quantity": "the polarisation that reverses by the layered hexagonal structure, in μC/cm²", "methods_and_checks": ["DFT, from structures that the learned potential PET-MAD proposed. Each semilocal functional has its own relaxations, and any other method is a single point on those of r²SCAN+rVV10. The nearest checks against measurements follow, for r²SCAN+rVV10. The polarisation, against the remanent one of AlScN, AlBN, AlYN, AlGdN, GaScN and ZnMgO films: 7% off on 15 values (mark 10%); the changes are 37% off; 6 of 6 go the right way. This met our marks."], "members": [{"member": "n = 0 (Al48N48)", "r²SCAN+rVV10": 135.0, "r²SCAN": 134.7, "PBEsol": 133.8, "LDA": 136.0}, {"member": "n = 1 (Al45Ca3N47)", "r²SCAN+rVV10": 124.4, "r²SCAN": 124.4, "PBEsol": 123.3, "LDA": 125.1}, {"member": "n = 2 (Al42Ca6N46)", "note": "No value, as the reversed state had 2 of its 24 columns turn back."}, {"member": "n = 3 (Al39Ca9N45)", "note": "No value, as the reversed state had 2 of its 24 columns turn back."}], "agreement": {"margin": 0.3, "all methods": {"on_each_member's_sign": {"agree": 2, "disagree": 0}, "on_each_pair's_order": {"agree": 1, "disagree": 0}}, "r²SCAN against r²SCAN+rVV10": {"on_each_member's_sign": {"agree": 2, "disagree": 0}, "on_each_pair's_order": {"agree": 1, "disagree": 0}, "mean_difference": -0.15, "mean_absolute_difference_as_percent_of_the_mean_size": 0.1, "mean_absolute_difference_in_changes_between_members_as_percent_of_their_mean_size": 2.8}, "PBEsol against r²SCAN+rVV10": {"on_each_member's_sign": {"agree": 2, "disagree": 0}, "on_each_pair's_order": {"agree": 1, "disagree": 0}, "mean_difference": -1.15, "mean_absolute_difference_as_percent_of_the_mean_size": 0.9, "mean_absolute_difference_in_changes_between_members_as_percent_of_their_mean_size": 0.9}, "LDA against r²SCAN+rVV10": {"on_each_member's_sign": {"agree": 2, "disagree": 0}, "on_each_pair's_order": {"agree": 1, "disagree": 0}, "mean_difference": 0.85, "mean_absolute_difference_as_percent_of_the_mean_size": 0.7, "mean_absolute_difference_in_changes_between_members_as_percent_of_their_mean_size": 2.8}}}]}